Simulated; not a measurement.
{"material": "amorphous Zr₆₄Y₃₆ oxynitride with 50% N", "nominal_atomic_percent": {"N": 29.64, "O": 29.64, "Y": 14.66, "Zr": 26.06}, "how_its_cells_were_made": "The learned potential PET-MAD-S 1.6 cooled 6 melts of about 100 atoms (starting temperature 4000 to 4400 K) at 95 to 790 K/ps, with its pressure corrected to DFT's, to 45% of their starting temperature, and then to 300 K in a few ps. VASP, in r²SCAN+rVV10 without spin, then relaxed each glass's atoms and volume at 0 K. Springs kept the hot anions from pairing. So fast a quench leaves more disorder than a real glass has, and the composition may really crystallise or unmix.", "cell": "Number 1 of 6. One cell's values scatter about the glass's.", "atoms_in_the_cell": {"N": 31, "O": 30, "Y": 15, "Zr": 27}, "structure": {"method": "A learned potential's quench, last relaxed in r²SCAN+rVV10 by our DFT code.", "cubic_cell_side_angstrom": 11.256, "positions_angstrom": {"N": [[5.21, 8.82, 5.86], [2.95, 10.91, 0.38], [8.28, 8.44, 1.6], [2.26, 8.1, 2.66], [4.08, 2.85, 4.27], [6.56, 5.72, 7.0], [2.07, 6.87, 5.99], [2.78, 1.3, 6.42], [5.66, 8.64, 8.65], [0.17, 1.39, 7.05], [5.99, 0.63, 4.79], [8.78, 3.21, 0.77], [8.35, 9.04, 7.47], [10.06, 6.94, 6.42], [10.94, 7.18, 1.28], [0.42, 0.48, 9.77], [9.24, 6.73, 10.19], [6.25, 2.48, 1.9], [6.71, 3.18, 9.87], [8.63, 1.06, 9.67], [2.69, 10.56, 8.85], [10.96, 8.97, 9.24], [3.6, 2.21, 9.64], [9.55, 3.82, 9.22], [1.72, 4.56, 3.63], [2.56, 8.06, 11.11], [5.26, 0.04, 7.99], [10.48, 7.9, 3.89], [1.07, 3.33, 9.33], [5.27, 8.48, 0.37], [9.06, 3.26, 6.56]], "O": [[5.04, 8.33, 3.06], [7.7, 7.82, 4.88], [7.23, 3.83, 4.54], [7.56, 5.58, 1.83], [2.85, 2.71, 1.37], [9.24, 2.13, 3.44], [6.17, 0.05, 10.6], [6.07, 2.81, 7.02], [11.12, 9.96, 0.88], [5.81, 5.92, 10.36], [8.34, 0.17, 1.22], [9.77, 5.03, 3.61], [8.73, 10.65, 4.25], [5.78, 10.68, 2.12], [3.6, 4.26, 6.82], [0.53, 6.35, 8.49], [3.4, 11.09, 3.13], [8.05, 0.56, 7.24], [1.09, 1.88, 4.19], [0.33, 10.78, 3.49], [3.34, 5.28, 9.5], [11.01, 10.0, 6.3], [3.65, 5.53, 1.1], [0.91, 4.4, 6.38], [3.13, 7.71, 8.26], [8.18, 9.53, 10.28], [2.45, 9.71, 5.92], [1.0, 4.66, 0.64], [4.7, 5.66, 3.64], [11.09, 1.59, 1.55]], "Y": [[8.49, 5.24, 5.75], [10.13, 11.02, 8.23], [5.35, 4.53, 5.39], [6.49, 9.64, 4.11], [5.6, 6.62, 1.78], [11.18, 3.49, 2.68], [10.4, 2.09, 10.69], [1.87, 0.83, 1.99], [5.22, 4.29, 8.67], [0.39, 6.09, 4.86], [11.01, 5.29, 10.19], [8.07, 1.61, 5.3], [3.49, 7.97, 4.64], [1.18, 8.5, 7.32], [7.82, 5.0, 10.71]], "Zr": [[2.26, 5.68, 7.63], [1.4, 9.99, 10.38], [2.28, 3.09, 5.36], [9.43, 8.8, 5.47], [9.75, 8.55, 11.2], [9.29, 6.87, 2.51], [10.82, 3.35, 7.51], [7.12, 10.53, 8.67], [6.63, 7.79, 6.94], [3.45, 4.19, 2.73], [7.99, 2.56, 8.37], [1.89, 6.69, 1.11], [5.05, 1.19, 3.1], [7.81, 3.62, 2.54], [2.61, 3.7, 10.67], [4.89, 1.31, 6.41], [1.78, 1.41, 8.52], [0.41, 8.92, 2.61], [1.17, 0.16, 5.5], [4.14, 9.55, 7.52], [9.66, 7.58, 8.37], [6.94, 9.73, 0.67], [4.2, 0.31, 10.02], [4.44, 7.42, 9.98], [7.27, 1.8, 0.09], [9.7, 0.34, 2.61], [3.8, 9.39, 1.57]]}}, "density": {"method": "The volume that VASP's r²SCAN+rVV10 gave after the learned potential's quench.", "known_error": "It was 4% from the measured density (root mean square) in 45 oxide glasses and dense films.", "g_per_cm3": 5.49}, "thermal_conductivity": {"method": "Calculated by the harmonic theory of Allen and Feldman, in r²SCAN+rVV10 without spin, by our plane-wave PAW DFT code. That relaxed the cell's atoms again at its volume, to 0.003 eV/Å, and found its force constants by perturbation theory, at 500 eV and Γ. They were interpolated to 4×4×4 wavevectors, with the long-ranged forces of the Born charges. A mode's diffusivity sums its couplings to the others by the heat flux, and we gave that sum's delta function a Gaussian's standard deviation of 1 meV, which is four spacings of the lower half of the modes. The modes have Bose–Einstein statistics, and the structure is frozen at every temperature. Anharmonicity, the long free paths of sound waves, any electrons' heat and a film's interfaces are left out.", "known_error": "It usually reads low, and it failed its check on films. For about 55 bulk oxide glasses at room temperature, it gave a median 0.8 of the measured value, and 0.65 to 1.1 for eight in ten. About a quarter of those were measured as diffusivities, which we multiplied by our own heat capacities. For 19 oxide and nitride films the median was 0.8 too, but that range was 0.5 to 1.6, and it predicted the changes between one laboratory's films no better than assuming none. In–Zn and In–Ga–Zn oxides read 0.45 to 0.75, and no oxide of Hf or Zr could be checked. Other temperatures are nearly unchecked, and the cold values can be much lower still, as Si₃N₄'s was at 100 K.", "cautions": ["Some of these results are doubtful; see the notes after them."], "at_300_k_w_per_m_k": 0.936, "along_x_y_and_z_at_300_k_w_per_m_k": [0.987, 0.902, 0.918], "by_temperature_w_per_m_k": {"100 K": 0.487, "150 K": 0.669, "200 K": 0.793, "250 K": 0.878, "300 K": 0.936, "400 K": 1.01, "500 K": 1.04, "600 K": 1.07}, "notes_on_the_results": {"cautions": ["In this cell, the Bragg reflections are near or over our limit for a glass, so there may be some crystalline order."]}}, "dielectric_response": {"method": "Perturbation theory in r²SCAN+rVV10 by our DFT code, on a shifted 2×2×2 mesh, with the ions' part from the harmonic modes at Γ. One soft mode can dominate that part in a cell.", "known_error": "These weren't themselves checked against measurements. In 356 oxide cells both constants were a median 2% above those of a method in VASP, whose static constant erred by about 25% against measured oxides. That one was 1.6 to 1.8 times too high for five of nine films with much La or Zr, and only 0.4 to 0.6 of the four highest measured constants, those of Nb₂O₅, SrTa₂O₆, LaLuO₃ and a bismuth borate.", "electronic_dielectric_constant": 6.07, "static_dielectric_constant": 36.6, "mean_born_charges_e": {"N": -3.34, "O": -2.78, "Y": 3.85, "Zr": 4.79}}, "notes_on_the_results": {"remarks": ["4 of the 6 melts showed Bragg peaks at first, and ended amorphous only when cooled again, faster."]}, "run_times": ["r²SCAN+rVV10 relaxation, perturbation theory with a field and Allen–Feldman sums in our DFT code (103 atoms): 672 s on 16 vCPUs (AMD EPYC)."]}